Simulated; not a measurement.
{"formula": "C7H7CaNO6", "space_group": "C2/c", "property": "spin–orbit splittings at the band edges", "method": {"name": "r²SCAN with spin–orbit coupling", "program": "dft", "known_error": "In our tests on 11 semiconductors with no atom heavier than tellurium, r²SCAN's split-off energies were typically 5% under the measured ones (in Carrier and Wei, arXiv:cond-mat/0403409), while its gaps are usually too narrow, and its spin splittings have had only one test against measurement (Sakano et al., arXiv:1205.3005)."}, "notes": ["The bands, and so the gap, were made self-consistent with spin–orbit coupling, with no atom moved.", "The crystal has an inversion, which with time reversal keeps every level twofold, so no band's spins are split.", "Coordinates of k are in the reciprocal axes of the conventional cell.", "The remaining notes are on the crystal's structure and ground state.", "The gap in r²SCAN+rVV10 is typically 20 to 30% too narrow, by our tests."], "structure": {"cell": {"a": 10.224, "b": 12.604, "c": 7.235, "beta": 107.01}, "sites": [["Ca", "4e", 0, 0.1556, 0.25], ["C", "4e", 0, 0.5749, 0.25], ["C", "8f", 0.1075, 0.4084, 0.2322], ["C", "8f", 0.1146, 0.4813, 0.7382], ["C", "8f", 0.2446, 0.4286, 0.7324], ["O", "8f", 0.0657, 0.1745, 0.5824], ["O", "8f", 0.1553, 0.0128, 0.2698], ["O", "8f", 0.248, 0.1713, 0.2683], ["N", "4e", 0, 0.3537, 0.25], ["H", "4e", 0, 0.661, 0.25], ["H", "8f", 0.0951, 0.1115, 0.6629], ["H", "8f", 0.1281, 0.2321, 0.6432], ["H", "8f", 0.1913, 0.3622, 0.2118]], "relaxed_in": "r²SCAN+rVV10", "starting_structure": "a measured one from the Crystallography Open Database"}, "values": {"r²SCAN_gap_without_the_coupling_eV": 3.89, "r²SCAN_gap_with_the_coupling_eV": 3.89, "valence_top_at": "zone-boundary point k = (0.5, 0.5, 0)", "conduction_bottom_at": "near k = (0.75, 0, −0.54)", "valence_spin_splitting_meV": 0, "valence_spin_splitting_coefficient_α_eV_Å": 0, "conduction_spin_splitting_meV": 0, "conduction_spin_splitting_coefficient_α_eV_Å": 0}, "ground_state": {"method": "r²SCAN+rVV10", "program": "dft", "energy_above_hull_meV_per_atom": 149, "magnetic_order": "none"}, "notes_on_the_results": {"notes": ["Without the coupling, neither edge is a threefold level that lies clear of the other bands, so no split-off energy is given.", "The remaining notes are on the crystal's structure and ground state.", "Its volume ends 5% smaller than in the measured structure from which it began. The calculation leaves out thermal and zero-point expansion.", "The crystal's relaxation began in space group Cc with 44 atoms in the primitive cell, and ended within 0.03 Å of the higher symmetry of space group C2/c."]}, "run_times": {"this_property": ["r²SCAN single point (44 atoms, 24 k-points): 23 s on 4 vCPUs (AMD EPYC).", "r²SCAN single point (44 atoms, 96 k-points): 23 s on 16 vCPUs (AMD EPYC).", "r²SCAN single point with band energies, 3 runs (44 atoms, 24 k-points): from 12 s (bands at 10 k-points) to 27 s (bands at 61 k-points) on 16 vCPUs (AMD EPYC), summing to 58 s.", "r²SCAN+SOC single point with band energies (44 atoms, 24 k-points, with a search for the band edges over many further k-points): 33 s on 16 vCPUs (AMD EPYC).", "Together these used 32 vCPU-minutes."]}}